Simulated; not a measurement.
{"formula": "BaSr3Te4", "space_group": "Pm-3m", "property": "lattice thermal conductivity", "of": {"temperature_K": 600}, "method": {"name": "the phonons' Boltzmann equation with three-phonon, four-phonon and isotope scattering, and wave-like tunnelling between branches, on forces from r²SCAN+rVV10", "program": "The DFT code, phono3py 4.13 and FourPhonon 1.3, with our own scripts for the force constants", "known_error": "In our test of r²SCAN near 300 K on 44 crystals that are bonded in three dimensions, it lay typically 13% above single crystals' measured values and 50% above polycrystals', and one in ten was off by a factor of 2."}, "notes": ["Ba and Sr are ordered here on sites with like surroundings, over which a real sample may mix them at random. The conductivity is the ordered model's. Scattering by disorder is left out, so the disordered alloy's may be several times lower, above all where it mixes unlike masses.", "The conductivity is a mean over directions, for the perfect lattice as it is at 0 K, whether or not that survives to this temperature.", "The force constants were fitted to the forces in 62 randomly displaced supercells, with Born charges found by perturbation theory with r²SCAN.", "The strongest bonds set the cubic forces' share, which says little of a loosely held atom.", "The carriers' medians are weighted by the heat that each mode carries, and that of the free path needn't be the product of the other two. These medians follow whichever modes still carry the heat, so more scattering can raise them.", "Branches are counted from the lowest at each wavevector.", "The phonons' mesh has 1,331 wavevectors, and a listed mode's share of the heat is that of all its equivalent wavevectors together. The modes nearest Γ also stand for the longer waves that the mesh misses, so their shares, and those of the lowest frequencies, depend on the mesh. The four-phonon rates are sampled at random, so the lifetime and share of a mode that is scattered mostly that way can be far off.", "Tunnelling between branches is in the conductivity, and is left out of the shares of the heat and of the medians.", "An element's sites are numbered in the order in which the structure lists them.", "Wavevectors q are in the reciprocal axes of the conventional cell.", "The values leave out spin–orbit coupling.", "The remaining notes are on the crystal's structure and ground state.", "The gap in r²SCAN+rVV10 is typically 20 to 30% too narrow, by our tests.", "With spin–orbit coupling a gap in r²SCAN+rVV10 is usually too narrow, so it needn't be nearer the real one than the gap without."], "values": {"conductivity_W_per_m_K": 3.3, "isotopically_pure_conductivity_W_per_m_K": 3.4, "conductivity_in_100_nm_grains_W_per_m_K": 2.4, "frequency_below_which_heat_is_carried_in_100_nm_grains_cm-1": {"50%": 56, "90%": 85}, "percent_of_heat_by_the_lowest_three_branches_in_100_nm_grains": 45, "lattice_thermal_diffusivity_mm2_per_s": 3.1, "isochoric_heat_capacity_MJ_per_m3_K": 1.07, "heat_carriers": {"median_free_path_nm": 15, "median_speed_km_per_s": 1.7, "median_lifetime_ps": 7.5, "percent_of_heat_capacity_that_carries_half_the_heat": 5.1}, "frequency_below_which_heat_is_carried_cm-1": {"50%": 48, "90%": 81}, "percent_of_heat_by_frequency_cm-1": {"0 to 10": 10, "10 to 20": 11, "20 to 30": 10, "30 to 40": 10, "40 to 50": 11, "50 to 60": 15, "60 to 70": 12, "70 to 80": 9, "80 to 90": 6, "over 90": 5}, "percent_of_heat_by_branch": {"1": 30, "2": 17, "3": 11, "4": 7, "5": 5, "6": 5, "7 to 24": 26}, "modes_that_carry_the_most_heat": [{"branch": 1, "at": "q = (1/11, 0, 0)", "equivalent_wavevectors": 6, "frequency_cm-1": 8, "speed_km_per_s": 1.7, "lifetime_ps": 490, "percent_of_heat": 4.9}, {"branch": 2, "at": "q = (1/11, 0, 0)", "equivalent_wavevectors": 6, "frequency_cm-1": 8, "speed_km_per_s": 1.7, "lifetime_ps": 490, "percent_of_heat": 4.9}, {"branch": 1, "at": "q = (1/11, 1/11, 0)", "equivalent_wavevectors": 12, "frequency_cm-1": 11, "speed_km_per_s": 1.7, "lifetime_ps": 270, "percent_of_heat": 4.8}, {"branch": 1, "at": "q = (2/11, 1/11, 0)", "equivalent_wavevectors": 24, "frequency_cm-1": 17, "speed_km_per_s": 1.6, "lifetime_ps": 130, "percent_of_heat": 3.2}, {"branch": 3, "at": "q = (1/11, 1/11, 1/11)", "equivalent_wavevectors": 8, "frequency_cm-1": 26, "speed_km_per_s": 3.3, "lifetime_ps": 36, "percent_of_heat": 1.5}, {"branch": 1, "at": "q = (3/11, 1/11, 0)", "equivalent_wavevectors": 24, "frequency_cm-1": 23, "speed_km_per_s": 1.5, "lifetime_ps": 67, "percent_of_heat": 1.3}, {"branch": 3, "at": "q = (1/11, 1/11, 0)", "equivalent_wavevectors": 12, "frequency_cm-1": 22, "speed_km_per_s": 3.5, "lifetime_ps": 15, "percent_of_heat": 1.2}, {"branch": 1, "at": "q = (3/11, 2/11, 0)", "equivalent_wavevectors": 24, "frequency_cm-1": 27, "speed_km_per_s": 1.5, "lifetime_ps": 54, "percent_of_heat": 1.1}], "heat_capacity_weighted_anharmonic_linewidth_percent_of_frequency": 2.9, "that_linewidth_without_four_phonon_scattering_percent": 1.3, "cubic_forces_at_classical_thermal_displacements_percent_of_harmonic": 27, "four_phonon_percent_of_heat_carrying_phonons_scattering": 22, "tunnelling_percent_of_conductivity": 8}, "structure": {"cell": {"a": 6.766}, "sites": [["Ba", "1a", 0, 0, 0], ["Sr", "3c", 0, 0.5, 0.5], ["Te", "1b", 0.5, 0.5, 0.5], ["Te", "3d", 0.5, 0, 0]], "relaxed_in": "r²SCAN+rVV10", "starting_structure": "a calculated one from the Alexandria database"}, "ground_state": {"method": "r²SCAN+rVV10", "program": "dft", "energy_above_hull_meV_per_atom": 20, "magnetic_order": "none"}, "notes_on_the_results": {"notes": ["The conductivity would be 39% higher without four-phonon scattering, and unchanged in the relaxation-time approximation.", "Our own correction for the longest sound waves, which phono3py's mesh samples poorly, gives 7% of the conductivity.", "The grains' walls are taken to scatter every phonon. The conductivity in grains includes 0.25 W/(m K) of tunnelling, which was calculated again with the walls' scattering added to the modes' widths.", "Tunnelling isn't calculated again for the mean values without four-phonon scattering and with one isotope of each element, but is held at 0.25 W/(m K).", "By the fitted force constants, the lowest optical mode at Γ is 44 cm⁻¹, with 53% of its kinetic energy on Te (28% on Te2 and 25% on Te1), 31% on Ba and 16% on Sr; and the lowest mode of the waves that double the cell, at X, is 33 cm⁻¹, moving the atoms mostly across the wavevector, with 50% of its kinetic energy on Te (50% on Te2), 35% on Ba and 14% on Sr. Under 40 cm⁻¹ the fit can be off by tens of cm⁻¹, and can hide a weak instability. A mode can be low because its atoms are heavy, so these shares needn't show which atom is held most loosely.", "A separate calculation of its harmonic spectrum, by frozen waves, found no imaginary mode at its own wavevectors."]}, "run_times": {"this_property": ["Drawing of randomly displaced supercells: 1 s on 4 vCPUs (AMD EPYC).", "r²SCAN+rVV10 single point, 48 runs: from 7 s (32 atoms, 6 k-points) to 23 s (40 atoms, 12 k-points) on 16 vCPUs (AMD EPYC), summing to 11 min.", "r²SCAN+rVV10 single point, 18 runs: from 16 s (24 atoms, 2×2×2 k-mesh) to 25 s (32 atoms, 4 k-points) on 4 vCPUs (AMD EPYC), summing to 6.8 min.", "r²SCAN DFPT permittivity and Born charges with their ground state (8 atoms, 54 k-points, further k-points of its own for the field's response): 34 s on 4 vCPUs (AMD EPYC).", "phono3py and FourPhonon, phonon Boltzmann transport with three-phonon scattering and randomly sampled four-phonon processes, after a fit of force constants to given forces (8 atoms, 1,331 three-phonon q-points): 90 s on 16 vCPUs (AMD EPYC).", "Together these used 3.8 vCPU-hours."]}}